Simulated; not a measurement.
{"formula": "CuScSnSeS2", "space_group": "Cmcm", "property": "Mössbauer parameters", "of": {"nucleus": "119Sn"}, "method": {"name": "r²SCAN", "program": "dft", "known_error": "In our tests its isomer shifts missed 27 measured ones by 0.12 mm/s on average, and its splittings were typically a quarter off, and too large for tin(II)."}, "notes": ["The parameters are for atoms at rest. Velocities are for the γ ray of 23.87 keV. The splitting has the sign of eQVzz, for the excited level's tabulated quadrupole moment Q of −132 mb (Stone, IAEA, INDC(NDS)-0833, 2021).", "The isomer shift is against CaSnO₃ or SnO₂, from the density at the nucleus by a straight line that is fitted to the measured shifts of 27 sites. How well it ranks similar crystals hasn't been tested.", "Spin–orbit coupling is left out, which can move the gradients at and beside Sn. In our tests it moved some heavy elements' by next to nothing, and Bi's in Bi₂Se₃ by over half.", "The remaining notes are on the crystal's structure and ground state.", "r²SCAN puts Cu's and Ag's filled d levels too high, so such a compound's gap is typically 0.6 to 1.1 eV too narrow, and can close."], "structure": {"cell": {"a": 3.803, "b": 12.922, "c": 10.065}, "sites": [["Cu", "4c", 0, 0.4658, 0.25], ["Sc", "4a", 0, 0, 0], ["Sn", "4c", 0, 0.7689, 0.25], ["Se", "4c", 0, 0.086, 0.25], ["S", "8f", 0, 0.3691, 0.0615]], "relaxed_in": "r²SCAN", "starting_structure": "a calculated one from the Open Quantum Materials Database"}, "values": {"sites": {"Sn": {"isomer_shift_mm_per_s": 4.0, "quadrupole_splitting_mm_per_s": -0.48, "Vzz_1e21_V_per_m2": 5.72, "asymmetry": 0.1, "Vzz_axis": "along c"}}}, "ground_state": {"method": "r²SCAN", "program": "dft", "energy_above_hull_meV_per_atom": 102, "magnetic_order": "none"}, "notes_on_the_results": {"notes": ["By Löwdin's projections, Sn's valence shell holds 1.93 s and 1.53 p electrons, of which the p orbital along the axis of Vzz holds 0.46 electrons, and the two across it 0.54 each on average. These counts move charge from anions to cations, so they compare only between sites with like neighbours, and to about 0.03 electron. In our tests an imbalance of under 0.2 electron followed the gradient poorly. In a few test crystals an s electron was worth about +3.6 mm/s of shift, and a p electron −0.4."]}, "run_times": {"this_property": ["r²SCAN single point with electric field gradients (12 atoms, 160 k-points): 22 s on 4 vCPUs (AMD EPYC).", "r²SCAN single point (12 atoms, 160 k-points): 36 s on 4 vCPUs (AMD EPYC).", "Together these used 3.9 vCPU-minutes."]}}